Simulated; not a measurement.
{"defect": "a vacancy of O", "passivant": "2 F", "place": "1.4 Å into the amorphous SiO₂ from interface 1, Si(001) under SiO₂", "stack": "SiO₂ on Si(001) (model 2)", "series": ["the passivants of one O vacancy (at O191, a vacancy of O) in a stack of SiO₂ on Si(001) (model 2), by the passivant", "2 F at the O vacancy of amorphous SiO₂ in a stack of SiO₂ on Si(001) (model 2), by its depth at interface 1, Si(001) under SiO₂"], "model": "The clean cell has 257 atoms and is 12.2 × 12.2 Å in the plane. It repeats 18 Å of Si and 12 Å of amorphous SiO₂, with no vacuum. In the plane the Si has r²SCAN's lattice constant (a = 5.444 Å). The film is one small, fully bonded network of about 2.2 g/cm³, which stands in for the glass. The channel's atoms with one, two and three bonds to O number 5, 4 and 3 at interface 1, and 3, 4 and 5 at interface 2. The cell is one of 48 networks that were annealed by switching bonds under a model of springs, with six H atoms on chosen sorts of site. The learned potential PET-MAD relaxed the lowest, and r²SCAN chose among eight for a low energy, a clean gap, a small field in the channel and a usual density. The cell was aged until 47 anneals and pushes with PET-MAD proposed nothing that r²SCAN put 0.01 eV lower. r²SCAN then relaxed its atoms and its period. A real interface has many local structures, and this is only one.", "method": "Plane-wave PAW DFT in our DFT code, with waves that fade out about a cutoff of 510 eV and end at 561, the one k-point (¼, ¼, ¼) and 0.01 eV of Gaussian smearing. The meta-GGA r²SCAN and the screened hybrid HSE06 each relaxed all the atoms, at a fixed lattice. The learned potential PET-MAD, which knows no charge, relaxed 48 starts of the bare defect and 54 with the passivant, and proposed their forms. Rough neutral single points, and then the relaxed states' orbitals, suggested which charges could be stable with the Fermi level between about -1.6 and 2.7 eV on HSE06's scale below. No charge past ±4 was tried, nor past ±2 in a cell that differs from the clean one only by an O atom or an added H. r²SCAN relaxed the likeliest forms, and any that were built by rule, with the charge +2, +1 or 0 when bare and 0 with the passivant. In each charge that the bare defect or the passivated one held, it also relaxed any new form among the lowest two that another learned potential found from those forms and 32 or more distortions. For the bare and the passivated defect that search had two rounds, whose starts and forms are counted together, repeats included. The second had more and other distortions, and handed up to twice as many forms to r²SCAN. HSE06 relaxed the lowest of them, and further starts. Each charge's lowest state was then solved again with a free spin and a search for lower electronic states. A charge counts only if it stays at the defect, and its periodic images are removed by this study's own solution of Komsa and Pasquarello's model for layered dielectrics. The single points are only of the charges that HSE06 holds. So small a cell can't show a shallow level. A layer's band edges are calculated apart, in the same functional on a k-mesh, and lined up by the potential at its inner atoms. They are the bulk material's, and lack a thin layer's confinement, though a monolayer's are those of the lone sheet. A crystal's have r²SCAN's shift from spin–orbit coupling, which nothing else has, and a glass's lie in the tails of its bands. No energy has vibrations or temperature.", "known_errors": "Against 10 measured activation energies of H₂'s reaction with dangling bonds and of the H's loss, with zero-point terms, HSE06 was 0.35 eV off on average (16% of their size). That missed our marks, but beat predicting no change between like cases. The others' mean misses were: HISS 0.36 eV (17%), r²SCAN 0.39 eV (18%). At the Si and Ge of a channel, its barriers counted from H₂ in the gas were on average 0.33 eV too low (21%), and its energies to free an H atom 0.48 eV too high (18%). Some of the measured barriers count from H₂ dissolved in the oxide, which could move that first error by 0.1 eV (6%) either way. Those are all in Si, SiGe, SiC or SiO₂, and no other material's, passivant's or step's energy was checked. r²SCAN's anharmonic X–H stretches were on average 2.6% from 12 measured ones, some of them on free surfaces. That failed our check, as it did no better between like cases than predicting no change. Against 10 measured levels of dangling bonds at Si and SiC under SiO₂, HSE06 was 0.58 eV off on average (28% of the gap). That failed our check, as it did no better between like cases than predicting no change. On Si its +1/0 levels were on average 0.31 eV too low (28%), and its 0/−1 levels 0.13 eV too high (12%). On SiC those of a C adatom over a second-layer C, which may not be the measured centre, were 2.01 eV too high (62%). Against 46 measured levels of main-group defects in bulk crystals, placed in the middle of such stacks' channels, HSE06 gave a value for 43, and was 0.13 eV off on average (7% of the gap). That missed our marks, but beat predicting no change between like cases. Against 24 measured levels of transition metals placed likewise, HSE06 was 0.18 eV off on average (13% of the gap). That passed our check. Against 9 measured levels in insulators, which are less surely assigned, HSE06 gave a value for 7, and was 0.54 eV off on average (8% of the insulator's calculated gap), mostly too low. That missed our marks, but beat predicting no change between like cases. Against 36 measured valence offsets at insulators, HSE06 was 0.73 eV off on average (36% of their size), mostly too low. That missed our marks, but beat predicting no change between like cases. HSE06's isotropic hyperfine couplings were a median of 22% from 9 measured ones. That missed our marks, but beat predicting no change between like cases. This stack's HSE06 barrier for holes from Si into amorphous SiO₂, as a mean over its interfaces, is 0.73 eV (16%) under the median of 4 laboratories' measurements. This stack's HSE06 barrier for electrons from the valence edge of Si into amorphous SiO₂, as a mean over its interfaces, is 0.51 eV (12%) under the median of 2 laboratories' measurements. A 4×4 k-mesh moved r²SCAN's formation energies of seven defects by up to 0.03 eV (about 1%) in a stack on Si that is 12 Å wide, and a Si vacancy's by 0.18 eV (about 5%) in one of 11 Å. The search for forms had one round unless the method says two, and it can miss a lower one, above all in a glass. After one round, a harder search put some charge over 0.1 eV lower in r²SCAN in 18 of 70 random defects, by 0.55 eV on average (19% of those formation energies) and up to 1.3. After two, a third round did so in 8 of 50 others, by 0.47 eV on average (23% of those formation energies) and up to 1.0. A state with fewer than two unpaired electrons had our DFT code's light search for lower electronic states, and its standard one lowered none of 180 such states. In 139 defects, VASP's r²SCAN levels on the same structures differed by 0.02 eV on average (0.8% of the first layer's HSE06 gap). In 73 cases drawn at random, a wider search from another seed found a passivated form over 0.1 eV lower in r²SCAN for 21, by up to 3.44 eV (74% of its binding energy). In 69 cases, VASP's r²SCAN binding energy on the same structures differed by 0.03 eV on average (0.5%).", "notes": ["The lone interstitial: In HSE06's charge −1 it brings the new bond Si164–F258.", "Bare: Other charges were tried only in r²SCAN, which gave none that HSE06 took up. This cell can't show a shallow level.", "Bare: The defect may have further levels in its own layer's wider gap, since a charge whose orbital lies in the bands of Si can't be kept on it here.", "With the passivant: No other charge was run, as no form had an orbital at the defect that could take one in that range. This cell can't show a shallow level.", "With the passivant: The defect may have further levels in its own layer's wider gap, since a charge whose orbital lies in the bands of Si can't be kept on it here."], "conventions": "Edges, levels and orbitals count from each functional's own valence edge of Si, where that layer comes nearest to the bare defect, though a lone interstitial inside that layer counts from the edge at its own place. A built-in field makes that edge vary with depth, which moves any energy that changes the charge. A binding energy is what it takes to remove the passivant, and a reaction energy is negative where passivation gives energy off. An energy at an edge or at mid-gap has the Fermi level there in Si, and each defect in its lowest held charge. Atoms keep their numbers in the clean stack, added ones follow those, and z runs across the layers. Each near atom is at its periodic image nearest the defect, so a bond may cross the cell's edge. An IAO charge is an atom's charge in our DFT code's intrinsic atomic orbitals.", "band_edges_eV": {"HSE06": {"Si": {"valence": 0.0, "conduction": 1.13}, "amorphous SiO₂": {"valence": -3.77, "conduction": 3.71}}, "HISS": {"Si": {"valence": 0.0, "conduction": 1.41}, "amorphous SiO₂": {"valence": -4.25, "conduction": 4.29}}, "TASK": {"Si": {"valence": 0.0, "conduction": 1.0}, "amorphous SiO₂": {"valence": -3.49, "conduction": 5.0}}, "r²SCAN": {"Si": {"valence": 0.0, "conduction": 0.76}, "amorphous SiO₂": {"valence": -3.17, "conduction": 3.2}}, "G₀W₀ from HSE06, in the bulk crystal, on HSE06's scale, with no like correction to the defect's levels": {"known_error": "G₀W₀'s edges aren't shown to be better than the hybrids'. It has no vertex terms or vibrations, its gap of Si is 1.41 eV, or 26% over the 1.12 measured at room temperature, and a start from r²SCAN made seven crystals' gaps 6 to 15% narrower.", "Si": {"valence": -0.55, "conduction": 0.86}}}, "binding_energy_eV": {"against 2 free F atoms": {"with both in charge 0": {"HSE06": 10.03, "HISS": 10.35, "r²SCAN": 10.49}, "at the valence edge": {"HSE06": 10.03, "HISS": 10.35, "r²SCAN": 10.49}, "at mid-gap": {"HSE06": 10.03, "HISS": 10.35, "r²SCAN": 10.49}, "at the conduction edge": {"HSE06": 10.03, "HISS": 10.35, "r²SCAN": 10.49}}, "against 2 separate atoms of interstitial F, as found at one place 5.4 Å into the amorphous SiO₂": {"at the valence edge, where HSE06 gives that the charge −1": {"HSE06": 5.03, "r²SCAN": 4.35}, "at mid-gap, where HSE06 gives that the charge −1": {"HSE06": 3.91, "r²SCAN": 3.59}, "at the conduction edge, where HSE06 gives that the charge −1": {"HSE06": 2.78, "r²SCAN": 2.84}}}, "reaction_energy_at_mid-gap_eV": {"exchanging atoms with F₂ molecules": {"HSE06": -8.47, "HISS": -9.05, "r²SCAN": -8.78}, "from 2 HF, giving off H₂": {"HSE06": -2.66, "HISS": -2.97, "r²SCAN": -3.14}}, "effect on the gap of Si": {"bare, it is neutral across the gap; with the passivant, it is neutral across the gap": ["HSE06", "HISS", "r²SCAN"]}, "lowest_held_charges_as_the_Fermi_level_rises_through_that_gap": {"bare": {"HSE06": ["0"], "HISS": ["0"], "TASK": ["0"], "r²SCAN": ["0"]}, "passivated": {"HSE06": ["0"], "HISS": ["0"], "r²SCAN": ["0"]}}, "charge_transition_levels_eV": {"bare": "No deep level was found.", "passivated": "No deep level was found."}, "agreement_of_the_functionals": {"spread_of_the_binding_energy_at_mid-gap": "0.46 eV, or 5% of HSE06's binding energy", "all_give_the_reaction_with_the_elements_one_sign": true, "all_give_one_effect_on_the_gap": true}, "bare_at_mid-gap_in_HSE06": [{"charge": "0", "net_spin_moment_mu_B": 0, "atoms": [{"atom": "Si154", "bonds_angstrom": {"O235": 1.618, "O189": 1.621, "O201": 1.621, "Si131": 2.437}, "bond_angles_degrees": [105.1, 105.4, 105.7, 110.4, 111.3, 118.7], "iao_charge": 1.48, "iao_charge_in_the_clean_stack": 1.85}, {"atom": "Si131", "bonds_angstrom": {"O221": 1.657, "Si128": 2.328, "Si154": 2.437, "Si123": 2.472}, "bond_angles_degrees": [98.9, 105.0, 106.8, 109.1, 117.3, 118.9], "iao_charge": 0.44, "iao_charge_in_the_clean_stack": 1.05}], "distances_across_the_defect_angstrom": {"Si154–Si131": 2.44}, "new_bonds_angstrom": {"Si131–Si154": 2.44}, "largest_move_of_a_host_atom_angstrom": {"within 5 Å": 0.58, "beyond": 0.22}, "included_correction_for_periodic_images_eV": 0.0}], "passivated_in_HSE06": [{"charge": "0", "net_spin_moment_mu_B": 0, "atoms": [{"atom": "F258", "bonds_angstrom": {"Si131": 1.588}, "iao_charge": -0.53}, {"atom": "F259", "bonds_angstrom": {"Si154": 1.582}, "iao_charge": -0.55}, {"atom": "Si154", "bonds_angstrom": {"F259": 1.582, "O235": 1.597, "O201": 1.598, "O189": 1.608}, "bond_angles_degrees": [104.3, 105.2, 108.7, 108.8, 110.6, 119.0], "iao_charge": 1.9, "iao_charge_in_the_clean_stack": 1.85}, {"atom": "Si131", "bonds_angstrom": {"F258": 1.588, "O221": 1.627, "Si128": 2.311, "Si123": 2.382}, "bond_angles_degrees": [103.7, 108.7, 109.0, 110.1, 112.0, 113.3], "iao_charge": 1.09, "iao_charge_in_the_clean_stack": 1.05}], "distances_across_the_defect_angstrom": {"Si154–Si131": 4.34}, "new_bonds_angstrom": {"Si131–F258": 1.59, "Si154–F259": 1.58}, "largest_move_of_a_host_atom_angstrom": {"within 5 Å": 0.99, "beyond": 0.18}, "included_correction_for_periodic_images_eV": 0.0, "near_atoms_angstrom": {"Si154": [-0.62, -0.04, 1.11], "F258": [0.96, 0.27, -1.12], "O189": [-1.49, 0.4, -0.16], "O201": [0.51, -1.16, 0.93], "O235": [0.05, 1.26, 1.76], "F259": [-1.67, -0.67, 2.11], "Si7": [1.03, -2.56, 0.35], "Si131": [1.83, 0.46, -2.43], "O190": [0.17, -2.95, -0.98], "Si161": [-3.0, 0.71, -0.63], "O200": [-2.24, -2.44, -0.16], "O221": [3.23, 1.07, -1.88], "O224": [-3.98, -0.53, -0.28], "Si140": [-3.77, -2.05, 0.22], "Si123": [2.09, -1.63, -3.55], "Si128": [0.88, 1.97, -3.89], "H141": [-3.99, -2.21, 1.65], "O230": [-2.37, 0.78, 4.17], "O240": [-1.22, -3.9, 3.03], "O194": [-2.27, -1.94, 4.52], "Si176": [-3.1, -0.55, 4.71]}}], "higher_forms_with_the_passivant": {"charge 0": {"r²SCAN": [{"eV_higher": 0.47, "net_spin_moment_mu_B": 0, "new_bonds_angstrom": {"Si131–F259": 1.62, "Si154–F258": 1.59}}]}}, "run_times": ["r²SCAN relaxation in our DFT code, 23 runs (256 to 258 atoms): 65 to 617 s each on 16 vCPUs (AMD EPYC, Intel Xeon).", "search of the defect's forms with the learned potential PET-MAD, 6 runs (256 to 258 atoms): 255 to 644 s each on 16 vCPUs (AMD EPYC, Intel Xeon).", "r²SCAN single point with a search for lower states in our DFT code, 3 runs (256 to 258 atoms): 112 to 183 s each on 16 vCPUs (AMD EPYC).", "r²SCAN rough single points on the proposed forms in our DFT code, 14 runs (256 to 258 atoms): 55 to 194 s each on 16 vCPUs (AMD EPYC, Intel Xeon, Intel Xeon Platinum 8488C).", "relaxations with a learned potential, and not DFT, 6 runs (256 to 258 atoms): 6 to 13 s each on one shared H100.", "HSE06 relaxation in our DFT code (257 atoms): 22 s on one H200.", "HSE06 single point with a search for lower states in our DFT code, 3 runs (256 to 258 atoms): 31 to 37 s each on one H200.", "HSE06 relaxation in our DFT code (256 atoms): 543 s on 16 vCPUs (Intel Xeon).", "HISS single point with a search for lower states in our DFT code, 2 runs (256 to 257 atoms): 45 to 46 s each on one H200.", "TASK single point with a search for lower states in our DFT code, 2 runs (256 to 257 atoms): 122 to 128 s each on 16 vCPUs (AMD EPYC).", "r²SCAN relaxation in our DFT code, 7 runs (258 atoms): 11 to 13 s each on one H100.", "r²SCAN single point with a search for lower states in our DFT code (258 atoms): 13 s on one H100.", "HSE06 relaxation in our DFT code, 2 runs (258 atoms): 17 to 18 s each on one H100.", "HSE06 single point with a search for lower states in our DFT code (258 atoms): 35 s on one H100.", "HISS single point with a search for lower states in our DFT code (258 atoms): 49 s on one H100."]}